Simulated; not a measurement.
{"formula": "Cs2Li3GaO4", "space_group": "Ibam", "property": "Bader charges", "method": {"name": "r²SCAN, with Bader's analysis of the density", "program": "our DFT code", "known_error": "In our tests on over 100 crystals, our DFT code's and VASP's mean charges of an element differed by 0.01 e in the median, and by about 0.3 e at most, in perchlorates, where our DFT code's match a calculation with all the electrons."}, "notes": ["A Bader charge is not an oxidation state: in a salt it's usually smaller, and in an alloy it also counts how the atoms share the space.", "Our own script averages the atoms' charges, and gives any maximum of the density on a bond between two like atoms of a non-metal or metalloid to those atoms.", "The remaining notes are on the crystal's structure and ground state.", "The gap in r²SCAN is typically 20 to 30% too narrow, by our tests."], "structure": {"cell": {"a": 5.021, "b": 9.987, "c": 11.854}, "sites": [["Cs", "8j", 0.2394, 0.1276, 0], ["Li", "4a", 0, 0, 0.25], ["Li", "8g", 0, 0.2404, 0.25], ["Ga", "4b", 0.5, 0, 0.25], ["O", "16k", 0.2329, 0.3822, 0.1765]], "relaxed_in": "r²SCAN", "starting_structure": "a calculated one from the Materials Project"}, "values": {"mean_charges_e": {"Cs": 0.81, "Li": 0.88, "Ga": 1.76, "O": -1.5}, "mean_basin_volumes_Å3": {"Cs": 30.1, "Li": 3.0, "Ga": 8.9, "O": 17.6}}, "ground_state": {"method": "r²SCAN", "program": "our DFT code", "energy_above_hull_meV_per_atom": 0, "magnetic_order": "none"}, "run_times": {"this_property": ["Our DFT code, r²SCAN single point with Bader charges (20 atoms, 144 k-points): 24 s on 4 vCPUs (AMD EPYC)."]}}